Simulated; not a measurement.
{"formula": "BaCrF5", "space_group": "P2_12_12_1", "property": "magnetic ordering temperature, exchange couplings and magnons", "method": {"name": "r²SCAN+U (U = 1 eV on Cr) fit to collinear orders' energies, with a classical Monte Carlo", "program": "The DFT code and UppASD 6.0.2", "known_error": "On oxides and fluorides with a U it was mostly too low, and came within a quarter of the measured ordering temperature for 7 of 9 in our first test but only 1 of 11 in a second, where it gave 0.1 to 2 times the measured one, and it was far too high for a ferromagnetic iodide."}, "notes": ["The couplings are from the energies of collinear orders, with the relaxed crystal held. 15 runs were made, in cells of up to 56 atoms. The k-meshes have 12 to 24 points.", "The magnons are from linear spin-wave theory without anisotropy.", "The Curie–Weiss temperature is much rougher than an ordering temperature, and can have the wrong sign where couplings compete.", "A coupling's neighbours are the number of such pairs that an atom of its first site has, on average.", "With the same couplings, quantum spins S would have mean-field and Curie–Weiss temperatures (S + 1)/S times as large as these classical ones.", "With a U the couplings and magnons may still be too strong. Classical spins order too low, which can hide that in the temperature.", "The remaining notes are on the crystal's structure and ground state.", "In our tests on five chlorides and bromides, the gap in r²SCAN with a U was up to 1.5 eV too narrow. We have tested no fluoride, whose gap may be several eV too narrow.", "r²SCAN+U can choose the wrong magnetic order, or give one to a crystal that really has none."], "values": {"neel_temperature_K": 1.5, "mean_field_temperature_K": 4.0, "curie_weiss_temperature_K": -4.0, "model_keeps_the_order": true, "magnon_bandwidth_meV": 0.73, "fastest_magnon_speed_km_per_s": 0.25, "slowest_magnon_speed_km_per_s": 0.05, "mean_spins_with_what_they_induce_μB": {"Cr": 3.0}, "chief_couplings": [{"pair": "Cr–Cr", "distance_Å": 3.6, "neighbours": 2, "spins": "opposed", "J_meV": -0.44}, {"pair": "Cr–Cr", "distance_Å": 4.91, "neighbours": 2, "spins": "parallel", "J_meV": 0.02}, {"pair": "Cr–Cr", "distance_Å": 5.66, "neighbours": 2, "spins": "opposed", "J_meV": -0.01}, {"pair": "Cr–Cr", "distance_Å": 5.69, "neighbours": 2, "spins": "opposed", "J_meV": -0.07}, {"pair": "Cr–Cr", "distance_Å": 5.71, "neighbours": 2, "spins": "parallel", "J_meV": -0.02}, {"pair": "Cr–Cr", "distance_Å": 6.31, "neighbours": 2, "spins": "opposed", "J_meV": 0.01}, {"pair": "Cr–Cr", "distance_Å": 7.21, "neighbours": 2, "spins": "parallel", "J_meV": 0.0}]}, "measured": ["Measured: Néel temperature 3.4 K (orthorhombic)."], "structure": {"cell": {"a": 4.911, "b": 5.707, "c": 13.94}, "sites": [["Ba", "4a", 0.2285, 0.1593, 0.1583], ["Cr", "4a", 0.1729, 0.146, 0.4156], ["F", "4a", 0.0135, 0.8704, 0.002], ["F", "4a", 0.0239, 0.8955, 0.4863], ["F", "4a", 0.1282, 0.6508, 0.1683], ["F", "4a", 0.1741, 0.0743, 0.8297], ["F", "4a", 0.1935, 0.6018, 0.8392]], "relaxed_in": "r²SCAN+U (U = 1 eV on Cr)", "starting_structure": "a calculated one from the Materials Project"}, "ground_state": {"method": "r²SCAN+U", "program": "dft", "energy_above_hull_meV_per_atom": 0, "magnetic_order": "antiferromagnetic"}, "notes_on_the_results": {"notes": ["They are fitted to E = −Σ J e·e over pairs of unit vectors, so a positive J favours parallel spins. There are 7 couplings, out to 7.2 Å, which take in those of longer bonds. The fit misses the energies by 0.00 meV per spin, where those energies span 1.0 meV per spin.", "All of one atom's couplings add up to: Cr +1.02 meV. In such a sum each counts as positive where it favours this order. In the model, parallel spins lie 1.0 meV per spin above this order, with the structure held.", "In the model this order is stable against every small turn, so no spiral, canting or other order lies lower."]}, "run_times": {"this_property": ["r²SCAN+U single point, 14 runs (spin-polarised): from 20 s (28 atoms, 24 k-points) to 72 s (56 atoms, 15 k-points) on 16 vCPUs (AMD EPYC), summing to 11 min.", "r²SCAN+U single point (28 atoms, 24 k-points, spin-polarised): 63 s on 4 vCPUs (AMD EPYC).", "UppASD, classical Heisenberg Monte Carlo temperature scan with the model's ground state and spin waves (4 spins and 28 couplings per cell, supercells of some thousands of spins): 34 s on 16 vCPUs (AMD EPYC).", "Together these used 3.3 vCPU-hours."]}}